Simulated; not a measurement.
{"formula": "Pt5GeSb", "space_group": "P4/mmm", "property": "Mössbauer parameters", "of": {"nucleus": "121Sb"}, "method": {"name": "r²SCAN", "program": "dft", "known_error": "In our tests its isomer shifts missed 16 measured ones by 0.5 mm/s on average, and its quadrupole couplings missed 83 measured ones of various elements, three of them Sb's, by 10% in the median."}, "notes": ["The parameters are for atoms at rest. Velocities are for the γ ray of 37.13 keV. The coupling is eQVzz, for the ground level's tabulated quadrupole moment Q of −543 mb (Stone, IAEA, INDC(NDS)-0833, 2021).", "The isomer shift is against InSb, from the density at the nucleus by a straight line that is fitted to the measured shifts of 16 sites. In our tests that line put InSb itself at +0.47 mm/s, and not at zero. How well it ranks similar crystals hasn't been tested.", "Spin–orbit coupling is left out, which can move the gradients at and beside Pt and Sb. In our tests it moved some heavy elements' by next to nothing, and Bi's in Bi₂Se₃ by over half."], "values": {"sites": {"Sb": {"isomer_shift_mm_per_s": 0.66, "quadrupole_coupling_mm_per_s": -2.07, "Vzz_1e21_V_per_m2": 4.72, "asymmetry": 0, "Vzz_axis": "along c"}}}, "structure": {"cell": {"a": 3.996, "c": 7.267}, "sites": [["Pt", "1a", 0, 0, 0], ["Pt", "4i", 0, 0.5, 0.2894], ["Ge", "1b", 0, 0, 0.5], ["Sb", "1c", 0.5, 0.5, 0]], "relaxed_in": "r²SCAN", "starting_structure": "a calculated one, made by putting other elements into a structure from the Materials Project or the Crystallography Open Database and relaxing it with the learned potential PET-OMat"}, "ground_state": {"method": "r²SCAN", "program": "dft", "energy_above_hull_meV_per_atom": 56, "magnetic_order": "none"}, "notes_on_the_results": {"notes": ["By Löwdin's projections, Sb's valence shell holds 1.67 s and 3.16 p electrons, of which the p orbital along the axis of Vzz holds 1.05 electrons, and the two across it 1.05 each on average. These counts move charge from anions to cations, so they compare only between sites with like neighbours, and to about 0.03 electron. In our tests an imbalance of under 0.2 electron followed the gradient poorly. In a few test crystals an s electron was worth about −19 mm/s of shift, and a p electron +1."]}, "run_times": {"this_property": ["r²SCAN single point with electric field gradients (7 atoms, 3,388 k-points): 12 s on 16 vCPUs (AMD EPYC).", "r²SCAN single point with electric field gradients (7 atoms, 1,536 k-points): 25 s on 4 vCPUs (AMD EPYC).", "r²SCAN single point (7 atoms, 810 k-points): 23 s on 4 vCPUs (AMD EPYC).", "Together these used 6.4 vCPU-minutes."]}}